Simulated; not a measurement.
{"title": "On fluorinated bixbyite Y₂O₃(111), with 3.1 F per nm², one Y atom takes 3 Cl in exchange for the surface's halide", "sort": "ligand exchange", "process": "A model of a step in thermal atomic layer etching. Materials and reagents are varied systematically, so this pair needn't be a known or workable etch.", "surface": "fluorinated bixbyite Y₂O₃(111), with 3.1 F per nm². The reacting atom is one of the top Y atoms, chosen for its bonds to F. It starts with 3 O and 3 F as neighbours, of which no F is terminal.", "notation": "Each energy is that of its equation's right side less the left, so it's negative where energy is released. What isn't in square brackets is a gas.", "series": [{"series": "On fluorides and fluorinated surfaces, a metal atom takes 3 Cl in exchange for the surface's halide", "what_changes": "the surface", "here": "fluorinated bixbyite Y₂O₃(111), with 3.1 F per nm²"}, {"series": "On fluorinated bixbyite Y₂O₃(111), with 3.1 F per nm², one Y atom takes 3 of an anionic ligand in exchange for the surface's halide", "what_changes": "the ligand", "here": "Cl"}, {"series": "On fluorinated bixbyite Y₂O₃(111), with 3.1 F per nm², one Y atom takes one Cl after another", "what_changes": "their number", "here": 3}, {"series": "On fluorides and fluorinated surfaces, a metal atom takes as many Cl as its valence", "what_changes": "the surface", "here": "fluorinated bixbyite Y₂O₃(111), with 3.1 F per nm²"}], "method": {"slab": "The slab was cut from the bulk crystal, with 3 trilayers, of which the lowest is held. Some of the top layer's O were each exchanged for two F, at places that were sought with the learned potential PET-MAD and ranked in r²SCAN+rVV10. Its back has the same ending, which is held too. For this record DFT relaxed all but the 43 held atoms of the slab's 126 (Y₄₈O₆₆F₁₂), in a periodic cell of 14.97 by 14.97 Å at 120° (1.94 nm²) that is 27.5 Å high.", "dft": "Plane-wave PAW DFT in our DFT code, with a cutoff of 570 eV (around which the plane waves fade out), the Γ point alone, Gaussian smearing of 0.02 eV and a dipole correction. Each gas is one molecule in a box, at the same cutoff. Structures were converged on r²SCAN+rVV10's own forces, to 0.03 eV/Å unless a doubt says otherwise, by our optimiser, in which a learned potential only chooses the next point. Each energy is then a single point with a search for lower electronic states, magnetic ones included. The values in HSE06-D3(BJ), rev-vdW-DF2, RPBE and ωB97M-V are such single points on r²SCAN+rVV10's structures, and not those methods' own minima or saddles. RPBE has no dispersion term, so can put a state that dispersion binds, as it does a large adsorbed molecule, far too high.", "search": "Each changed surface was searched with the potential PET-MAD-S 1.6, learned from r²SCAN without spin, with D3(BJ) added, in 432 to 528 relaxations from random starts, short hot dynamics, ligands placed anew and hops of anions. Only forms in which every ligand is whole and bonded to the reacting atom, and no other metal atom has moved by over 1.6 Å, were counted. Those counts include a deeper search, from new starts and with more moves of anions, for the surface with 2 Cl on its Y atom and 2 F fewer, the surface with 3 Cl on its Y atom and 3 F fewer and the surface without its Y atom and 3 F. The vacancy was also searched without the limit on moves, which found nothing over 0.1 eV below the given form. More starts were then made from these states' forms and their relatives' (with other ligands, or more or fewer, on this slab or a like one), and most were first relaxed and ranked with a second learned potential. Such a start led DFT to the given form of [the surface without its Y atom and 3 F]. This record's counts and times leave out that ranking, and the starts that weren't kept. Molecules' shapes and spins were searched with the learned potential OrbMol-v2. DFT relaxed the lowest one or few of each, and its own lowest is given. A lower form may exist."}, "known_errors": ["This sort missed our check against the temperatures at which chlorosilanes and TiCl₄ begin to etch fluoride powders, which tests only an order. Over 17 cases, the energy of an atom's whole removal from one flat face in r²SCAN+rVV10 put 28 of 38 like pairs (74%) in the measured order, where the mark was 75% and chance gives 50%. Those cases rest on seven slabs, and no other ligand or sort of surface was tested.", "A search with twice the effort and another seed led DFT to a form of one of the changed surfaces over 0.1 eV lower in 11 of 46 repeated cases (by up to 1.33 eV). Those repeats were made without any deeper search. On halides, slabs with 1.5 to 2.1 times the atoms changed 12 cases' energies by 0.076 eV on average (2.1% of their mean size), and by at most 0.22. VASP, on the same structures and where it found the same total moments, changed 26 cases' energies by 0.035 eV on average (1.3% of their mean size), and by at most 0.18. A finer k-mesh changed 24 cases' energies by 0.007 eV on average (0.2% of their mean size), and by at most 0.08.", "With two or more ligands on the atom, one search alone can miss a far lower form. ", "Molecules and crystals passed our check of the changes between like cases, against measured or tabulated enthalpies, which include the vibrations that these energies lack. r²SCAN+rVV10's mean errors, with their shares of the enthalpies' mean size, were 0.17 eV (5%) for 19 sublimations of halides, 0.10 eV (9%) for 13 gaseous dimers and adducts, 0.31 eV (33%) for 9 gas reactions that each exchange two to four F for Cl (half of it from InF₃ alone) and 0.33 eV (35%) for 4 reactions that form gaseous acetylacetonates. In the first two groups its values mostly lie above the enthalpies. On r²SCAN+rVV10's structures the four shares were 4, 8, 50 and 52% in HSE06-D3(BJ); 11, 10, 39 and 46% in rev-vdW-DF2; 43, 42, 41 and 53% in RPBE; 4, 5, 35 and 24% in ωB97M-V.", "Energies are electronic ones, extrapolated to no smearing, with no zero-point, thermal or entropy terms and no spin–orbit coupling. They hold for this slab and coverage, and the slab's size wasn't varied for this case.", "These are differences between minima. No barrier was calculated, nor any decomposition of the ligands, and each gas is the one written molecule, though some would condense or form larger ones."], "values": [{"quantity": "energy to take up the last ligand from its acid", "definition": "[the surface with 2 Cl on its Y atom and 2 F fewer] + HCl → [the surface with 3 Cl on its Y atom and 3 F fewer] + HF", "eV": {"r²SCAN+rVV10": 0.11, "HSE06-D3(BJ)": -0.07, "rev-vdW-DF2": 0.14, "RPBE": 0.29, "ωB97M-V": 0.09}, "agreement": "The 4 methods with dispersion disagree on the sign, and span 0.21 eV, or 191% of r²SCAN+rVV10's value. RPBE, without dispersion, has the same sign as r²SCAN+rVV10."}, {"quantity": "energy for the atom to leave with its ligands", "definition": "[the surface with 3 Cl on its Y atom and 3 F fewer] → [the surface without its Y atom and 3 F] + YCl₃", "eV": {"r²SCAN+rVV10": 8.51, "HSE06-D3(BJ)": 8.61, "rev-vdW-DF2": 7.69, "RPBE": 5.39, "ωB97M-V": 8.85}, "agreement": "The 4 methods with dispersion agree on the sign, and span 1.16 eV, or 14% of r²SCAN+rVV10's value. RPBE, without dispersion, has the same sign as r²SCAN+rVV10."}, {"quantity": "energy for the atom to leave as its plain halide", "definition": "[the starting surface] → [the surface without its Y atom and 3 F] + YF₃", "eV": {"r²SCAN+rVV10": 8.57, "HSE06-D3(BJ)": 8.31, "rev-vdW-DF2": 7.67, "RPBE": 5.84, "ωB97M-V": 8.84}, "agreement": "The 4 methods with dispersion agree on the sign, and span 1.17 eV, or 14% of r²SCAN+rVV10's value. RPBE, without dispersion, has the same sign as r²SCAN+rVV10."}, {"quantity": "energy of the whole removal from this site", "definition": "[the starting surface] + 3 HCl → [the surface without its Y atom and 3 F] + YCl₃ + 3 HF", "eV": {"r²SCAN+rVV10": 8.68, "HSE06-D3(BJ)": 8.25, "rev-vdW-DF2": 7.97, "RPBE": 6.11, "ωB97M-V": 8.96}, "agreement": "The 4 methods with dispersion agree on the sign, and span 0.99 eV, or 11% of r²SCAN+rVV10's value. RPBE, without dispersion, has the same sign as r²SCAN+rVV10."}, {"quantity": "energy to take up the last ligand from another reagent", "definition": "[the surface with 2 Cl on its Y atom and 2 F fewer] + SiCl₄ → [the surface with 3 Cl on its Y atom and 3 F fewer] + SiFCl₃", "eV": {"r²SCAN+rVV10": -0.43, "HSE06-D3(BJ)": -0.5, "rev-vdW-DF2": -0.34, "RPBE": -0.17, "ωB97M-V": -0.44}, "agreement": "The 4 methods with dispersion agree on the sign, and span 0.16 eV, or 37% of r²SCAN+rVV10's value. RPBE, without dispersion, has the same sign as r²SCAN+rVV10."}, {"quantity": "energy of the whole removal from this site by that reagent", "definition": "[the starting surface] + 3 SiCl₄ → [the surface without its Y atom and 3 F] + YCl₃ + 3 SiFCl₃", "eV": {"r²SCAN+rVV10": 7.06, "HSE06-D3(BJ)": 6.95, "rev-vdW-DF2": 6.53, "RPBE": 4.72, "ωB97M-V": 7.39}, "agreement": "The 4 methods with dispersion agree on the sign, and span 0.86 eV, or 12% of r²SCAN+rVV10's value. RPBE, without dispersion, has the same sign as r²SCAN+rVV10."}], "notes": ["In the search for the surface with 2 Cl on its Y atom and 2 F fewer, the learned potential met a form 0.85 eV below its own lowest, in which a ligand was no longer bonded to the reacting atom, and which DFT didn't calculate. That form was passed over, so the state may be metastable.", "In the search for the surface with 3 Cl on its Y atom and 3 F fewer, the learned potential met a form 0.97 eV below its own lowest, in which a ligand was no longer bonded to the reacting atom, and which DFT didn't calculate. That form was passed over, so the state may be metastable."], "states": {"about": "All of these are r²SCAN+rVV10's, unless a key names another method. An atom's number is its place in the cell, and a bonded neighbour is any atom within about 1.3 times the sum of the covalent radii. A slab's gap and edges are those of the whole thin slab at its k-points, surface states and underside included, so they aren't the material's own. Where a molecule has no bound empty level, its LUMO is a state of its box. The dipole is the whole cell's, and is positive where its positive end is on top. Numbers differ from state to state. Positions are those of the reacting atom, its ligands and their bonded neighbours, or of the atoms around a vacancy, with the vacuum along +z.", "each": [{"state": "the starting surface", "formula": "Y₄₈O₆₆F₁₂", "bonded_neighbours_Å": {"Y102": "O86 2.19, O85 2.19, O84 2.19, F121 2.33, F123 2.33, F122 2.33"}, "bonds_that_tie_it_to_the_surface_Å": {"Y102": [2.19, 2.19, 2.19, 2.33, 2.33, 2.33]}, "bader_charges_e": {"Y102": 2.26}, "gap_eV": {"r²SCAN+rVV10": 4.25, "HSE06-D3(BJ)": 5.17}, "band_edges_from_the_vacuum_eV": {"r²SCAN+rVV10": {"highest_filled": -6.06, "lowest_empty": -1.8}, "HSE06-D3(BJ)": {"highest_filled": -6.75, "lowest_empty": -1.59}}, "dipole_e_Å": 0.07, "positions_Å": "O84 9.13 14.06 12.33; O85 7.61 10.98 12.33; O86 5.71 13.84 12.33; Y102 7.48 12.96 13.26; F121 7.43 14.99 14.40; F122 9.27 11.99 14.40; F123 5.75 11.90 14.40"}, {"state": "the surface with 2 Cl on its Y atom and 2 F fewer", "formula": "Y₄₈O₆₆Cl₂F₁₀", "bonded_neighbours_Å": {"Y102": "O84 2.16, O85 2.17, O86 2.18, F121 2.33, Cl125 2.80, Cl126 2.80"}, "bonds_that_tie_it_to_the_surface_Å": {"Y102": [2.16, 2.17, 2.18, 2.33]}, "ligands'_bonds_to_metal_atoms_Å": ["Cl: Cl125–Y99 2.80, Cl125–Y102 2.80, Cl125–Y109 2.84", "Cl: Cl126–Y101 2.83, Cl126–Y102 2.80, Cl126–Y111 2.80"], "rise_from_its_starting_place_Å": 0.0, "bader_charges_e": {"Y102": 2.19, "Cl125": -0.79, "Cl126": -0.79, "sum over the ligands": -1.58}, "gap_eV": {"r²SCAN+rVV10": 4.29, "HSE06-D3(BJ)": 5.2}, "dipole_e_Å": -0.22}, {"state": "the surface with 3 Cl on its Y atom and 3 F fewer", "formula": "Y₄₈O₆₆Cl₃F₉", "bonded_neighbours_Å": {"Y102": "O85 2.16, O84 2.16, O86 2.16, Cl125 2.81, Cl126 2.81, Cl124 2.81"}, "bonds_that_tie_it_to_the_surface_Å": {"Y102": [2.16, 2.16, 2.16]}, "ligands'_bonds_to_metal_atoms_Å": ["Cl: Cl124–Y99 2.80, Cl124–Y102 2.81, Cl124–Y109 2.80", "Cl: Cl125–Y101 2.80, Cl125–Y102 2.81, Cl125–Y111 2.80", "Cl: Cl126–Y100 2.80, Cl126–Y102 2.81, Cl126–Y110 2.80"], "rise_from_its_starting_place_Å": 0.01, "bader_charges_e": {"Y102": 2.15, "Cl124": -0.79, "Cl125": -0.79, "Cl126": -0.79, "sum over the ligands": -2.35}, "gap_eV": {"r²SCAN+rVV10": 4.3, "HSE06-D3(BJ)": 5.22}, "band_edges_from_the_vacuum_eV": {"r²SCAN+rVV10": {"highest_filled": -6.45, "lowest_empty": -2.15}, "HSE06-D3(BJ)": {"highest_filled": -7.15, "lowest_empty": -1.93}}, "dipole_e_Å": -0.35, "positions_Å": "O84 9.12 14.06 12.37; O85 7.61 10.99 12.37; O86 5.71 13.83 12.37; Y99 5.62 9.79 13.20; Y100 11.16 12.93 13.20; Y101 5.67 16.16 13.20; Y102 7.48 12.96 13.27; Y109 3.78 13.13 13.55; Y110 9.19 9.66 13.55; Y111 9.48 16.08 13.55; Cl124 5.70 11.82 15.12; Cl125 7.39 15.07 15.12; Cl126 9.36 11.98 15.12"}, {"state": "HCl", "formula": "HCl", "bonded_neighbours_Å": {"H1": "Cl2 1.28"}, "bader_charges_e": {"H1": 0.29, "Cl2": -0.29}}, {"state": "HF", "formula": "HF", "bonded_neighbours_Å": {"H1": "F2 0.92"}, "bader_charges_e": {"H1": 0.72, "F2": -0.72}}, {"state": "the surface without its Y atom and 3 F", "formula": "Y₄₇O₆₆F₉", "other_starts_relaxed_by_dft_lie_higher_by_eV": [0.17, 0.38, 0.61], "bonded_neighbours_Å": {"O85": "Y109 2.07, Y61 2.15, Y99 2.30", "O84": "Y110 2.07, Y59 2.15, Y100 2.30", "O86": "Y108 2.07, Y60 2.15, Y101 2.31", "F121": "Y109 2.23, Y100 2.24", "F122": "Y108 2.23, Y99 2.24", "F120": "Y110 2.23, Y101 2.24", "Y110": "O84 2.07, O117 2.23, O88 2.24, O92 2.28, F120 2.23", "Y108": "O86 2.07, O119 2.23, O89 2.23, O90 2.28, F122 2.23"}, "gap_eV": {"r²SCAN+rVV10": 3.64, "HSE06-D3(BJ)": 4.48}, "dipole_e_Å": 0.29, "positions_Å": "O84 9.35 14.15 12.23; O85 7.58 10.74 12.23; O86 5.52 13.98 12.23; Y108 4.05 13.18 13.46; Y110 9.39 15.81 13.46; F120 7.50 15.48 14.60; F121 9.66 11.68 14.60; F122 5.29 11.71 14.60"}, {"state": "YCl₃", "formula": "YCl₃", "bonded_neighbours_Å": {"Y1": "Cl3 2.44, Cl4 2.44, Cl2 2.44"}, "bader_charges_e": {"Y1": 2.15, "Cl2": -0.72, "Cl3": -0.72, "Cl4": -0.72}, "homo_lumo_gap_eV": {"r²SCAN+rVV10": 4.84, "HSE06-D3(BJ)": 5.5}, "positions_Å": "Y1 7.62 8.11 7.67; Cl2 9.96 8.35 7.01; Cl3 6.05 7.00 6.18; Cl4 6.86 9.00 9.81"}, {"state": "YF₃", "formula": "YF₃", "bonded_neighbours_Å": {"Y1": "F2 1.99, F4 1.99, F3 1.99"}, "bader_charges_e": {"Y1": 2.32, "F4": -0.77}}, {"state": "SiCl₄", "formula": "SiCl₄", "bonded_neighbours_Å": {"Si1": "Cl3 2.02, Cl2 2.02, Cl5 2.02, Cl4 2.02"}, "bader_charges_e": {"Si1": 3.03, "Cl5": -0.76}}, {"state": "SiFCl₃", "formula": "SiCl₃F", "bonded_neighbours_Å": {"Si1": "F2 1.57, Cl3 2.01, Cl4 2.01, Cl5 2.01"}, "bader_charges_e": {"Si1": 3.14, "F2": -0.86, "Cl5": -0.76}}]}, "run_times": ["r²SCAN+rVV10 relaxation in our DFT code, with the learned potential PET-MAD choosing the steps, 9 runs (122 to 126 atoms): 54 to 118 s each on 16 vCPUs (AMD EPYC, AMD EPYC 9755, Intel Xeon).", "r²SCAN+rVV10 single point in our DFT code, with a search for lower electronic states, 9 runs (122 to 126 atoms): 121 to 283 s each on 16 vCPUs (AMD EPYC, AMD EPYC 9755, Intel Xeon).", "search for low forms with the learned potential PET-MAD and D3(BJ), 10 runs (122 to 126 atoms): 1,256 to 3,315 s each on 16 vCPUs (AMD EPYC, Intel Xeon).", "search for low forms with the learned potential PET-MAD and D3(BJ) (126 atoms): 2,419 s on 32 vCPUs (AMD EPYC).", "rev-vdW-DF2 single point in our DFT code, with a search for lower electronic states, 4 runs (122 to 126 atoms): 57 to 305 s each on 16 vCPUs (AMD EPYC, AMD EPYC 9755, Intel Xeon).", "RPBE single point in our DFT code, with a search for lower electronic states, 4 runs (122 to 126 atoms): 89 to 169 s each on 16 vCPUs (AMD EPYC 9755, Intel Xeon).", "HSE06-D3(BJ) single point in our DFT code, with a search for lower electronic states (126 atoms): 28 s on one H200.", "ωB97M-V single point in our DFT code, with a search for lower electronic states (126 atoms): 46 s on one H200.", "HSE06-D3(BJ) single point in our DFT code, with a search for lower electronic states, 2 runs (126 atoms): 907 to 1,158 s each on 16 vCPUs (Intel Xeon).", "ωB97M-V single point in our DFT code, with a search for lower electronic states, 2 runs (126 atoms): 2,196 to 6,975 s each on 16 vCPUs (AMD EPYC, Intel Xeon).", "search for a molecule's low forms with the learned potential OrbMol-v2, 6 runs (2 to 5 atoms): 9 to 20 s each on 8 vCPUs (AMD EPYC, Intel Xeon).", "r²SCAN+rVV10 relaxation of a molecule in our DFT code, with the learned potential OrbMol-v2 choosing the steps, 6 runs (2 to 5 atoms): 12 to 17 s each on 16 vCPUs (AMD EPYC).", "r²SCAN+rVV10 single point of a molecule in our DFT code, with a search for lower electronic states, 6 runs (2 to 5 atoms): 31 to 63 s each on 8 vCPUs (AMD EPYC, Intel Xeon).", "rev-vdW-DF2 single point of a molecule in our DFT code, with a search for lower electronic states, 6 runs (2 to 5 atoms): 18 to 49 s each on 8 vCPUs (AMD EPYC).", "RPBE single point of a molecule in our DFT code, with a search for lower electronic states, 6 runs (2 to 5 atoms): 9 to 13 s each on 8 vCPUs (AMD EPYC, Intel Xeon).", "HSE06-D3(BJ) single point of a molecule in our DFT code, with a search for lower electronic states, 6 runs (2 to 5 atoms): 17 to 29 s each on 8 vCPUs (AMD EPYC, Intel Xeon).", "ωB97M-V single point of a molecule in our DFT code, with a search for lower electronic states, 6 runs (2 to 5 atoms): 60 to 134 s each on 8 vCPUs (AMD EPYC).", "HSE06-D3(BJ) single point in our DFT code, with a search for lower electronic states (122 atoms): 22 s on one H100.", "ωB97M-V single point in our DFT code, with a search for lower electronic states (122 atoms): 58 s on one H100."]}